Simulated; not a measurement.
{"formula": "KTlFe2Cl8", "space_group": "C2/m", "property": "band gap", "method": {"name": "HSE06, without phonons or spin–orbit coupling, but for the values that name the coupling", "program": "dft", "known_error": "In our tests on 44 magnetic insulators of 3d metals, HSE06 missed the measured gap, mostly an edge of absorption, by 0.7 eV on average, and was usually too wide."}, "notes": ["Whether the gap is direct is judged in the zone of the magnetic cell, which is twice as large as the crystal's primitive cell and folds its bands.", "Excitations within a partly filled d shell can absorb light far below this gap.", "That is with the moments along c, and is only an estimate, since a magnet's band edges may be other states in the two methods.", "The remaining notes are on the crystal's structure and ground state.", "r²SCAN+U+rVV10 can choose the wrong magnetic order, or give one to a crystal that really has none."], "caution": "The crystal's structure or ground state is in some doubt; see the notes after the results.", "values": {"band_gap_eV": 3.31, "gap_type": "indirect", "least_direct_gap_eV": 3.37, "band_gap_with_spin_orbit_eV": 3.29, "sizes_of_the_largest_moments_within_atomic_spheres_μB": {"Fe": 3.94, "Cl": 0.14}}, "structure": {"cell": {"a": 9.877, "b": 7.161, "c": 10.2, "beta": 89.22}, "sites": [["K", "2a", 0, 0, 0], ["Tl", "2c", 0, 0, 0.5], ["Fe", "4i", 0.4337, 0, 0.7516], ["Cl", "4i", 0.3186, 0, 0.9383], ["Cl", "4i", 0.3228, 0, 0.5654], ["Cl", "8j", 0.0651, 0.2492, 0.752]], "relaxed_in": "r²SCAN+U+rVV10 (U = 2.5 eV on Fe)", "starting_structure": "a calculated one from the Alexandria database"}, "ground_state": {"method": "r²SCAN+U+rVV10", "program": "dft", "energy_above_hull_meV_per_atom": 30, "band_gap_eV": 2.56, "band_gap_with_spin_orbit_eV": 2.53, "magnetic_order": "antiferromagnetic"}, "notes_on_the_results": {"notes": ["The gap with spin–orbit coupling is HSE06's, less the 0.02 eV that the coupling takes from the gap in r²SCAN+U+rVV10 on this structure.", "The remaining notes are on the crystal's structure and ground state.", "The crystal's relaxation moved far from the starting structure."]}, "run_times": {"this_property": ["HSE06 single point with band energies (24 atoms, 12 k-points, bands at 5 k-points, spin-polarised): 53 s on 32 vCPUs (Intel Xeon)."]}}